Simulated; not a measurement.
{"formula": "Zr9Mo4Ni", "space_group": "P6_3/mmc", "property": "optical response and colour of a metal", "method": {"name": "r²SCAN", "program": "dft", "known_error": "In our tests on 21 metals, its reflectance near 633 nm missed the measured one by 4 percentage points in the median, but by 19 to 28 in copper, TiN and AuAl₂, and in an earlier test by 38 in VN."}, "notes": ["The spectrum is that of independent particles, without local fields or spin–orbit coupling. The free electrons' damping isn't calculated, but taken as 0.1 eV. The transitions between bands are smeared by 0.1 eV, and their lifetimes, which would smooth peaks and dips, are left out.", "A reflectance is a flat surface's at normal incidence, and the colour is that of its mirror reflection in daylight. They and ε are means over polarisations. The film is free-standing and has that mean ε, and the sunlight is AM1.5G. The sphere is far smaller than the wavelength, and a value for a range is a mean over photon energy.", "The lowest plasmon is taken as the first energy at which ε₁ rises through zero with an ε₂ under 2, or under 5 if that zero is sharp. The strongest peak of energy loss can lie far higher. Over 8 eV ε₁ often grazes zero, so the plasmon can be many eV wide, and another zero could have counted. Its energy hasn't been tested against measurement."], "structure": {"cell": {"a": 8.805, "c": 8.419}, "sites": [["Zr", "6h", 0.5424, 0.0848, 0.25], ["Zr", "12k", 0.1996, 0.3992, 0.0573], ["Mo", "2a", 0, 0, 0], ["Mo", "6h", 0.8901, 0.7802, 0.25], ["Ni", "2c", "1/3", "2/3", 0.25]], "relaxed_in": "r²SCAN", "starting_structure": "a calculated one from the Materials Project"}, "values": {"unscreened_plasma_energy_of_free_electrons_eV": 1.96, "least_unscreened_plasma_energy_over_polarisations_eV": 1.88, "polarisation_of_plasmon_and_onset": "along c", "lowest_plasmon_eV": 10.04, "interband_onset_eV": null, "reflectance_percent": {"450 nm": 57, "550 nm": 59, "633 nm": 61, "650 nm": 62}, "permittivity_at_633_nm": {"ε1": -3.3, "ε2": 27}, "interband_ε2": {"0.5 eV": 107, "0.75 eV": 76, "1 eV": 52, "1.25 eV": 44, "1.5 eV": 39, "2 eV": 27, "3 eV": 20, "5 eV": 10}, "plasmonic_quality_−ε1/ε2_at_633_nm": 0.12, "colour_CIELAB": {"L*": 81, "a*": 1, "b*": 2, "C*": 2}, "sunlight_absorbed_by_an_opaque_piece_percent": 37, "daylight_through_a_10_nm_film_percent": 17, "width_of_hyperbolic_range_eV": 0.0, "absorption_of_a_small_sphere_in_water_um2_per_um3": {"400 to 700 nm": 12, "700 to 1350 nm": 3.5}, "mean_interband_ε2_from_800_to_2500_nm": 60}, "ground_state": {"method": "r²SCAN", "program": "dft", "energy_above_hull_meV_per_atom": 0, "magnetic_order": "none"}, "notes_on_the_results": {"notes": ["The free electrons' plasma energy is 1.96 eV (1.9 across c and 2.1 along c). The plasmon is given for light polarised along c, where the crystal conducts best. That polarisation's ε₁ first rises through zero at 0.16 eV, but with an ε₂ of 284 that is too damped to count as a plasmon. The lowest zero that is sharp, or has little loss, is the plasmon at 10.04 eV.", "For light polarised along c, the ε₂ of the transitions between bands is already over 1 at 0.3 eV, the lowest energy that is looked at, so no onset is given. A clear window, in which it stays under 1 just above the plasmon, is looked for only where the plasmon lies under 5 eV.", "At 633 nm, by axis, ε is −5.6 + 27i across c and 1.2 + 28i along c. Depending on the polarisation, it reflects 62% across c and 58% along c, a contrast of 4 points.", "The absorption of a small sphere of it in water has no strong, clear peak between 0.5 and 5 eV, but rises to 53 μm² per μm³ by 5 eV. The sphere's plasmon needs ε₁ near −3.5 and a small ε₂.", "From 1.60 eV to 2.65 eV, ε₁ is negative for one polarisation and positive for another, and that is the widest of several such stretches. But to count as hyperbolic it has to be larger in size than ε₂ in both, and no such range is 0.05 eV wide. Within that stretch it comes nearest at 2.40 eV, where ε is −5.0 + 21i across c and 3.7 + 26i along c."]}, "run_times": {"this_property": ["r²SCAN single point with independent-particle optics (28 atoms, 5×5×5 k-mesh, 301 empty bands): 56 min on 16 vCPUs (AMD EPYC)."]}}